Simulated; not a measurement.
{"formula": "CsTi3Bi5", "space_group": "P6/mmm", "property": "the elastic constants, and the bulk, shear and Young's moduli", "method": {"name": "small strains, starting from the crystal as relaxed in vdW-DF2", "program": "VASP 6.6.1", "run_in": "vdW-DF2", "as_run": ["VASP strained the relaxed crystal, in vdW-DF2."], "by_quantity": ["bulk modulus: vdW-DF2, Hill's mean"], "in_general": "The cell is strained slightly along each independent direction, its atoms are relaxed, and the elastic constants are read from the stresses, in the ground state's own method and magnetic order. The moduli are Hill's means for a dense polycrystal at 0 K. They say how a perfect crystal gives at first, and nothing of when it yields or breaks. Our DFT code, VASP or ABINIT gives the forces and stresses, and our own scripts fit the constants to them. Outside our DFT code they also relax the atoms, and they correct VASP's stress for its cutoff."}, "notes": ["VASP strained the relaxed crystal, in vdW-DF2."], "caution": "Some of these results are doubtful; see the notes after them.", "values": {"bulk_modulus_in_GPa": 23, "shear_modulus_in_GPa": 12, "Young's_modulus_in_GPa": 30}, "structure": {"cell": {"a": 5.979, "c": 10.008}, "sites": [["Cs", "1a", 0, 0, 0], ["Ti", "3g", 0.5, 0, 0.5], ["Bi", "1b", 0, 0, 0.5], ["Bi", "4h", "1/3", "2/3", 0.2486]], "relaxed_in": "vdW-DF2", "starting_structure": "a calculated one from the Open Quantum Materials Database"}, "notes_on_the_results": {"notes": ["Elastic constants in GPa (atoms relaxed under strains of about 2%, x along a and y in the plane of a and b): C₁₁ = 61.9, C₁₂ = 28.5, C₁₃ = 11.7, C₃₃ = 19.6, C₄₄ = 8.3.", "A polycrystal, by Hill's mean: bulk modulus 22.8 GPa, shear modulus 11.7 GPa, Young's modulus 30.0 GPa, Poisson's ratio 0.28. The crystal is so anisotropic that the mean is only a rough guide, since Reuss's and Voigt's bounds put the bulk modulus between 18.1 and 27.5 GPa.", "A strain moves atoms by up to 0.06 Å, so a constant may depend on the strain's size."]}, "run_times": {"this_calculation": ["The learned potential PET-OMat, finite-difference Hessian to precondition DFT's relaxation, 5 runs (9 atoms): 8 to 10 s each on 4 vCPUs, summing to 42 s.", "VASP, vdW-DF2 relaxation in a fixed cell for the elastic constants, 5 runs (9 atoms, 600 k-points): from 13 min (2 steps) to 55 min (5 steps) on 16 vCPUs, summing to 2.7 h.", "VASP, vdW-DF2 single point for the elastic constants (9 atoms, 600 k-points): 6.5 min on 16 vCPUs (AMD EPYC).", "Together these used 45 vCPU-hours."]}}